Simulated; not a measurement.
{"formula": "Eu2Cr2O7", "space_group": "C2/m", "property": "band gap", "method": {"name": "HSE06, without phonons or spin–orbit coupling", "program": "dft", "known_error": "In our tests on 44 magnetic insulators of 3d metals, HSE06 missed the measured gap, mostly an edge of absorption, by 0.7 eV on average, and was usually too wide."}, "notes": ["The least direct gap is taken within one spin.", "HSE06's band edges were sought on its k-mesh, at points where the ground state's bands lie at or near their edges, and where its own levels pointed to a narrower gap. So a place that symmetry doesn't fix is usually taken from those bands, and is only rough.", "HSE06 can hold up moments and open a false gap in a compound that is really a metal, as many with one d electron or a mixed valence are.", "HSE06 with spin–orbit coupling isn't set up here for magnets.", "Spin–orbit coupling, which is left out, splits a partly filled f shell, and may change this gap markedly.", "Coordinates of k are in the reciprocal axes of the conventional cell.", "The remaining notes are on the crystal's structure and ground state.", "r²SCAN can make the volume of a compound of divalent Eu 5% too small. It also binds trivalent Eu too weakly, by about 0.6 eV for each Eu atom beyond its usual error, in our test against measurement.", "r²SCAN+U can choose the wrong magnetic order, or give one to a crystal that really has none."], "caution": "The crystal's structure or ground state is in some doubt; see the notes after the results.", "values": {"band_gap_eV": 1.05, "gap_type": "indirect, but nearly direct", "valence_top_at": "near k = (0, 0.5, 0.5)", "conduction_bottom_at": "zone-boundary point k = (0.5, 0.5, −0.5)", "least_direct_gap_eV": 1.07, "least_direct_gap_at": "zone-boundary point k = (0.5, 0.5, −0.5)", "band_gap_with_spin_orbit_eV": null, "sizes_of_the_largest_moments_within_atomic_spheres_μB": {"Eu": 5.94, "Cr": 1.48}}, "structure": {"cell": {"a": 7.256, "b": 9.51, "c": 4.947, "beta": 102.26}, "sites": [["Eu", "4g", 0, 0.3052, 0], ["Cr", "4i", 0.2232, 0, 0.4098], ["O", "2c", 0, 0, 0.5], ["O", "4i", 0.3875, 0, 0.7195], ["O", "8j", 0.2378, 0.1502, 0.2175]], "relaxed_in": "r²SCAN+U (U = 1 eV on Cr)", "starting_structure": "a calculated one from the Alexandria database"}, "ground_state": {"method": "r²SCAN+U", "program": "dft", "energy_above_hull_meV_per_atom": 125, "band_gap_eV": 0.0, "magnetic_order": "ferromagnetic"}, "notes_on_the_results": {"notes": ["Both edges belong to the majority spin.", "The structure was relaxed as a metal's, since r²SCAN+U leaves it no gap.", "The remaining notes are on the crystal's structure and ground state.", "Another structure of this formula, one built by analogy in space group I4_1/a, lies 55 meV per atom below the crystal.", "Its Eu has a moment of about 6 μB, which marks it as trivalent, or nearly so. The real trivalent ion has no moment in its ground state, since its orbital moment, which is left out here, cancels its spin. r²SCAN+U also puts its one empty majority-spin 4f level at or just above the Fermi level, which closes any real gap or makes it far too narrow.", "r²SCAN puts europium's filled 4f states too high, which often closes a gap, and then makes its magnetic order unreliable. In that functional the crystal's electrons nearly fill whole bands, so the real one may well be a semiconductor."]}, "run_times": {"this_property": ["HSE06 single point with band energies, 2 runs (11 atoms, 96 k-points, spin-polarised): 68 s (bands at 10 k-points) and 2.7 min (bands at 7 k-points) on 16 vCPUs (Intel Xeon)."]}}